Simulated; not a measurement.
{"material": "amorphous Ge₄₄Sb₂₀As₆Te₃₀", "nominal_atomic_percent": {"As": 6.0, "Ge": 44.0, "Sb": 20.0, "Te": 30.0}, "how_its_cells_were_made": "A learned potential (a NEP) cooled 6 melts of about 100 atoms (starting temperature 1200 K) at 0.7 K/ps, under 0.3 GPa, and another, PET-MAD, annealed them. VASP, in r²SCAN+rVV10 without spin, then relaxed each glass's atoms and volume at 0 K. The melts were cooled under a load, which was chosen to bring six trial glasses near their measured densities. So fast a quench leaves more disorder than a real glass has, and the composition may really crystallise or unmix.", "cell": "Number 5 of 6. One cell's values scatter about the glass's.", "atoms_in_the_cell": {"As": 6, "Ge": 44, "Sb": 20, "Te": 30}, "structure": {"method": "A learned potential's quench, last relaxed in r²SCAN+rVV10 by our DFT code.", "cubic_cell_side_angstrom": 14.22, "positions_angstrom": {"As": [[0.98, 7.25, 5.03], [8.37, 14.11, 0.44], [1.97, 8.85, 3.43], [11.2, 6.93, 9.14], [12.33, 13.88, 10.65], [13.23, 7.52, 1.09]], "Ge": [[8.83, 7.64, 9.05], [12.99, 1.95, 11.52], [3.91, 2.24, 12.36], [2.64, 0.24, 11.55], [10.85, 9.63, 3.69], [0.07, 8.85, 6.68], [3.68, 4.04, 8.9], [14.08, 13.16, 9.07], [1.17, 3.19, 13.97], [13.57, 13.04, 6.63], [0.89, 2.39, 2.1], [3.17, 6.57, 6.31], [12.96, 10.87, 3.53], [4.78, 13.55, 1.6], [0.06, 9.55, 1.92], [6.21, 13.98, 10.89], [8.39, 9.61, 10.54], [5.37, 2.17, 8.79], [7.37, 6.26, 12.49], [0.14, 11.0, 5.53], [1.96, 6.84, 13.36], [9.41, 6.37, 1.89], [10.14, 9.41, 6.0], [0.52, 7.31, 11.49], [11.97, 8.62, 7.44], [11.48, 7.41, 2.82], [8.35, 0.87, 6.28], [1.92, 6.89, 9.44], [0.92, 11.05, 9.99], [11.05, 4.52, 8.27], [6.01, 13.43, 3.77], [0.55, 0.16, 3.07], [13.08, 5.47, 11.61], [10.0, 11.69, 6.94], [1.61, 9.17, 8.51], [11.35, 13.32, 5.54], [7.37, 12.85, 12.82], [7.17, 2.87, 3.04], [4.65, 1.54, 0.47], [10.93, 0.87, 8.96], [3.52, 7.33, 2.07], [9.08, 4.42, 3.38], [5.12, 3.34, 4.76], [12.27, 12.64, 0.17]], "Sb": [[9.27, 5.44, 5.86], [7.75, 5.36, 9.97], [4.77, 13.77, 8.36], [9.66, 11.73, 11.73], [11.28, 7.42, 11.86], [8.81, 10.74, 2.32], [1.15, 5.86, 1.46], [13.55, 9.68, 11.78], [7.93, 8.04, 6.46], [0.54, 3.63, 10.27], [6.43, 2.36, 11.34], [7.37, 12.44, 7.33], [3.7, 5.19, 12.09], [2.73, 11.07, 4.8], [12.3, 13.34, 2.83], [11.11, 2.61, 2.99], [0.9, 10.85, 13.93], [8.31, 0.53, 3.62], [7.2, 2.38, 0.32], [5.42, 6.15, 8.41]], "Te": [[13.66, 4.04, 7.74], [2.86, 3.73, 6.4], [3.2, 9.11, 13.88], [2.29, 12.66, 2.02], [0.62, 0.51, 13.22], [12.83, 3.91, 13.74], [6.34, 10.42, 9.16], [5.66, 11.55, 0.14], [10.72, 10.4, 0.07], [1.7, 0.95, 9.17], [3.71, 9.61, 7.04], [10.9, 1.76, 5.91], [0.76, 0.73, 5.6], [11.91, 6.29, 5.18], [6.53, 10.98, 4.57], [5.01, 6.19, 4.35], [5.56, 5.4, 14.22], [11.68, 10.86, 8.88], [10.58, 3.06, 10.53], [7.4, 8.81, 12.84], [3.12, 11.87, 11.23], [13.59, 3.85, 3.68], [10.66, 0.48, 13.55], [7.55, 8.15, 2.35], [7.13, 3.15, 7.07], [9.6, 5.36, 13.63], [8.69, 13.68, 9.67], [4.31, 7.66, 10.54], [4.39, 0.38, 5.41], [3.51, 3.13, 2.37]]}}, "density": {"method": "The volume that VASP's r²SCAN+rVV10 gave after the learned potential's quench.", "known_error": "It was about 4% under the measured density in 32 chalcogenide glasses and films.", "g_per_cm3": 5.72}, "thermal_conductivity": {"method": "Calculated by the harmonic theory of Allen and Feldman, in r²SCAN+rVV10 without spin, by our plane-wave PAW DFT code. That relaxed the cell's atoms again at its volume, to 0.003 eV/Å, and found its force constants by perturbation theory, at 300 eV and Γ. They were interpolated to 4×4×4 wavevectors. The long-ranged forces of the Born charges are left out in this cell, where the filled and empty levels at that k-point, which may be a defect's, lie within 0.5 eV, and the levels there are smeared by 0.05 eV. A mode's diffusivity sums its couplings to the others by the heat flux, and we gave that sum's delta function a Gaussian's standard deviation of 0.36 meV, which is four spacings of the lower half of the modes. The modes have Bose–Einstein statistics, and the structure is frozen at every temperature. Anharmonicity, the long free paths of sound waves, any electrons' heat and a film's interfaces are left out.", "known_error": "It usually reads low, and it failed its check on changes. For about 35 chalcogenide glasses and films at room temperature, it gave a median of about 0.75 of the measured value, and 0.6 to 1.15 for eight in ten. Most bulk selenides read about 0.7, as did Ge₂Sb₂Te₅, the best-measured film, while one laboratory's films and two Te-rich glasses mostly read high. It followed the changes among bulk Ge–Ga–Se glasses, but among like tellurides it did worse than assuming none. Other temperatures are unchecked, and many such glasses soften or crystallise below 600 K.", "at_300_k_w_per_m_k": 0.181, "along_x_y_and_z_at_300_k_w_per_m_k": [0.159, 0.183, 0.201], "by_temperature_w_per_m_k": {"100 K": 0.167, "150 K": 0.175, "200 K": 0.179, "250 K": 0.18, "300 K": 0.181, "400 K": 0.182, "500 K": 0.182, "600 K": 0.182}}, "run_times": ["r²SCAN+rVV10 relaxation, perturbation theory and Allen–Feldman sums in our DFT code (100 atoms): 894 s on 16 vCPUs (AMD EPYC)."]}